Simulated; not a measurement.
{"formula": "Na3CrNp3S8", "space_group": "R-3m", "property": "relaxed structure and formation energy", "method": {"name": "r²SCAN", "program": "dft", "known_error": "On compounds of Pa to Cm in our tests, with or without rVV10, it missed over 50 measured formation enthalpies by 0.07 to 0.08 eV per atom and 147 volumes by 2.2% on average."}, "notes": ["A learned potential took the relaxation's first steps, and DFT finished it. No distortion of lower symmetry was looked for, except any that an order of spins or orbitals brings, so the crystal may be unstable against one.", "The values with spin–orbit coupling rest on a further run, with no atom moved and the spins started along c. All the others leave it out. With Pa to Cm we haven't tested the coupling's effect on the formation energy against measurement, and it can differ much between functionals and between programs.", "The hull is built from a list of measured and predicted phases of these elements, in the same method. Most of those were relaxed by a learned potential and then loosely by DFT, which in a few left the potential's cell as it was.", "In our tests the cohesive energies of 22 transition metals missed by 0.4 eV per atom on average, and a compound carries its elements' errors in proportion.", "In our tests the cohesive energies of Th to Cm missed by up to 1 eV per atom.", "The states at the Fermi level are averaged over about 0.1 eV.", "A label such as S1 counts that element's sites, in the structure's order.", "The formation energy is relative to bcc Na, antiferromagnetic bcc Cr, α-Np and orthorhombic S₈.", "Our list of phases has no other structure of this formula, so none was compared.", "A partly filled 5f shell has several states in r²SCAN, and a calculation can end in one that is up to 0.1 eV per atom above the lowest, with another gap and another ranking of the magnetic orders.", "The moments on neptunium are the spins alone, without the orbital moment, which opposes the spin and is usually as large or larger. The real moments on neptunium, and their order, may be quite different, or they may vanish.", "Neptunium has no stable isotope, so this crystal is radioactive.", "Without a U, r²SCAN can turn an insulating sulfide or selenide with moments into a metal, as r²SCAN did GaV₄S₈ in our tests, though most such metals had no gap in HSE06 either.", "r²SCAN can give a metal moments that are too large, or that the real one lacks, and can choose the wrong order."], "caution": "Some of these results are doubtful; see the notes after them.", "structure": {"cell": {"a": 7.862, "c": 20.059}, "sites": [["Na", "9d", 0.5, 0, 0.5], ["Cr", "3a", 0, 0, 0], ["Np", "9e", 0.5, 0, 0], ["S", "6c", 0, 0, 0.2547], ["S", "18h", 0.1529, 0.8471, 0.0709]], "relaxed_in": "r²SCAN", "before_relaxation": {"source": "a calculated one from the Alexandria database", "space_group": "R-3m", "cell": {"a": 7.778, "c": 20.237}, "sites": [["Na", "9d", 0.5, 0, 0.5], ["Cr", "3a", 0, 0, 0], ["Np", "9e", 0.5, 0, 0], ["S", "6c", 0, 0, 0.2565], ["S", "18h", 0.1554, 0.8446, 0.0699]]}}, "values": {"formation_energy_eV_per_atom": -1.717, "energy_above_hull_meV_per_atom": 47, "cohesive_energy_eV_per_atom": 4.61, "band_gap_eV": 0.0, "states_at_fermi_level_per_eV_per_atom": 0.18, "unenhanced_sommerfeld_coefficient_mJ_per_K2_per_mol_of_atoms": 0.42, "density_g_per_cm3": 5.05, "volume_Å3_per_atom": 23.86, "magnetic_order": "ferromagnetic", "kind_of_order_is_decided_in_this_method": false, "net_moment_μB_per_formula_unit": 14.0, "formation_energy_with_spin_orbit_eV_per_atom": -1.694, "band_gap_with_spin_orbit_eV": 0.0, "states_at_fermi_level_with_spin_orbit_per_eV_per_atom": 0.17, "dimensions_of_bonding": 3, "is_polar": false, "nearest_neighbours_Å": {"Cr–S": 2.52, "Np–S": 2.76, "Na–S": 2.88}, "neighbours": {"Na": "6 S (2 at 2.88 and 4 at 2.91 Å) [NaS₆ octahedron, angles 77 to 103°]", "Cr": "6 S at 2.52 Å [CrS₆ octahedron]", "Np": "6 S at 2.76 Å [NpS₆ octahedron, angles 79 to 101°]", "S1": "3 Np at 2.76 Å and 3 Na at 2.88 Å", "S2": "1 Cr at 2.52 Å, 2 Np at 2.76 Å and 2 Na at 2.91 Å"}, "shortest_distances_of_other_pairs_Å": {"Na–Na": 3.93, "Cr–Np": 3.93, "Np–Np": 3.93}, "lowest_mixture_of_other_formulas": [{"formula": "Na2NpS3", "space_group": "C2/m", "share_of_atoms": 0.4, "formation_energy_eV_per_atom": -1.746, "structure_is_by_analogy": true}, {"formula": "Np2S3", "space_group": "Pnma", "share_of_atoms": 0.333, "formation_energy_eV_per_atom": -2.181, "structure_is_from": "the Materials Project"}, {"formula": "NaCrS2", "space_group": "R-3m", "share_of_atoms": 0.267, "formation_energy_eV_per_atom": -1.269, "structure_is_from": "the Materials Project"}], "energy_above_that_mixture_meV_per_atom": 47}, "notes_on_the_results": {"notes": ["Through its 6 S, Na shares edges with 4 Na, 2 Cr and 4 Np, and corners with 6 Np. Through its 6 S, Cr shares edges with 6 Na and 6 Np. Through its 6 S, Np shares edges with 4 Na, 2 Cr and 4 Np, and corners with 6 Na.", "The magnetic order is undecided, since the lowest states are too close to rank with confidence.", "The Cr ions lie on a symmetry axis and, by a rough count from the net moment, may have their d level partly filled, and no run started from a Jahn–Teller distortion that alternates from ion to ion. So r²SCAN could have missed a gap that needs such a distortion, or an order of the orbitals or charges.", "Its Fermi level lies about 0.3 eV below a gap of about 0.4 eV, with 1 hole between them for every 15 atoms. r²SCAN puts the filled 5f levels of neptunium too high and the empty ones too low, which can close a gap, and then makes its magnetic order unreliable."]}, "run_times": {"relaxation_and_ground_state": ["The learned potential PET-OMat, first guess at the structure, which DFT may not use (15 atoms): 13 s on 4 vCPUs (AMD EPYC).", "r²SCAN single point (15 atoms, 3×3×3 k-mesh, spin-polarised): 1.8 min on 4 vCPUs (Intel Xeon).", "r²SCAN single point, 15 runs (spin-polarised): from 15 s (15 atoms, 5×5×5 k-mesh, light settings) to 24 min (30 atoms, 64 k-points, light settings) on 16 vCPUs, summing to 51 min.", "r²SCAN relaxation, 4 runs (spin-polarised): from 1.9 min (15 atoms, 400 k-points, 5 steps) to 4.8 min (15 atoms, 320 k-points, 5 steps) on 16 vCPUs, summing to 15 min.", "r²SCAN single point with band energies, 2 runs (15 atoms, 400 k-points, spin-polarised): 41 s (bands at 3 k-points) and 52 s (bands at 90 k-points) on 16 vCPUs (AMD EPYC).", "r²SCAN single point with density of states (15 atoms, 4×4×4 k-mesh, 8×8×8 k-mesh for the density of states, spin-polarised): 54 s on 16 vCPUs (Intel Xeon).", "r²SCAN+SOC single point with density of states (15 atoms, 4×4×4 k-mesh, 8×8×8 k-mesh for the density of states): 9.7 min on 16 vCPUs (Intel Xeon).", "Together these used 21 vCPU-hours."]}}